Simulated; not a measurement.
{"material": "SrZrO₃/CaHfO₃ on CaHfO₃(001)", "family": "junctions of perovskite oxides", "design": {"substrate": "CaHfO3", "face": "001", "first": "SrZrO3", "second": "CaHfO3"}, "junction": "SrZrO₃/CaHfO₃ on CaHfO₃(001)", "structure": "perovskite", "substrate": "CaHfO₃", "face": "(001)", "method": {"program": "dft", "version": "0.2.0 for most permittivities and relaxations of superlattices", "settings": "PAW at 520 eV. Each layer is relaxed in r²SCAN as a strained bulk crystal. Its band edges are those of a dielectric-dependent hybrid, which is PBE0 with its share of exact exchange set once to the inverse of the layer's electronic permittivity in r²SCAN. r²SCAN adds the shifts from a finer k-mesh and from spin–orbit coupling. The potentials at the atoms of an r²SCAN superlattice line up the two layers, whose middles are held while the interfaces relax, and the barriers are the mean of its two interfaces'."}, "check_against_measurements": {"summary": "The barrier for holes was compared with five measured junctions (Schafranek et al., 2011; Treske et al., 2015; Baniecki et al., 2017; Kim et al., 2019; Hoffmann et al., 2026), which are too few for a verdict. Two of the five are photoemission values that their authors think 0.3 and 0.4 eV too small, and two more junctions were left out since laboratories disagree. Its mean error was 0.58 eV in a value, more than the measured values' mean size of 0.34 eV, and 0.43 eV in a change between two junctions, which beats predicting no change (0.73 eV) only through one of the five. Two barriers calculated as 1.1 eV were measured as 0.16 and 0.30 eV, and one calculated as −0.54 eV as 0.15 eV. HSE06, which hadn't been chosen beforehand, did better on the same five, with 0.37 eV in a value and 0.16 eV in a change. The barrier for electrons did worse than predicting no change, with a mean error of 1.2 eV on six junctions, whose values were derived from valence offsets and gaps, or from tunnelling fits that their authors call underestimates (Kim et al., 2017 and 2019; Cho et al., 2021). Alloys and the gaps are unchecked.", "properties": {"barrier for holes": {"bar": "missed, with too few cases, an error in a change of 0.43 eV, against a bar of 0.35 and 0.73 for predicting no change, and an error in a value of 0.58 eV, against a bar of 0.17", "least_change_taken_as_resolved": "0.75 eV"}}, "failed": {"barrier for electrons": "an error in a change of 0.83 eV, against a bar of 0.13 and 0.27 for predicting no change"}}, "warnings": "An alloy is one small ordered cell, the interfaces are undoped, and the atoms don't vibrate. Whether a layer could be grown, or would relax its strain, separate or take another structure, is untested. Each bulk layer keeps a centre of inversion, so a ferroelectric is calculated unpolarised. The superlattice's free planes can polarise. In five junctions with a titanate, barring their moves in the plane changed the r²SCAN line-up by up to 0.05 eV. Relaxed in the DFT code's r²SCAN, eleven alloys' lattice constants lay from 0.1% below to 0.8% above the interpolated ones, so an alloy's strains can be out by that much. Two B cations in equal amounts are in rock-salt order, whose gap may be far from a random alloy's. The layers share an AO plane at one interface and a BO₂ plane at the other, and the barriers are the mean of the two. Those planes leave no charge even where the cations' valences differ, so any electron gas is left out.", "definitions": "The barrier for electrons is the second layer's conduction edge less the first's, and that for holes is the first's valence edge less the second's. Of the four methods, the last is the result, and the only one that the check against measurements speaks of. The substrate only sets the lattice in the plane. Strain is positive under tension, against a lattice that in an alloy is interpolated linearly between calculated ones.", "barriers_from_the_first_layer_into_the_second_eV": {"r²SCAN": {"electrons": 0.787, "holes": -0.135}, "HSE06": {"electrons": 0.887, "holes": -0.173}, "dielectric-dependent hybrid": {"electrons": 0.926, "holes": -0.103}, "that hybrid with spin–orbit coupling": {"electrons": 0.919, "holes": -0.117}}, "calculated_alignment": "staggered (type II)", "layers": [{"material": "SrZrO₃", "is_an_ordered_model_of_an_alloy": false, "strains_along_the_cell_vectors_in_the_plane_percent": [-2.94, -2.94], "principal_strains_in_the_plane_percent": [-2.94, -2.94], "strain_along_the_growth_percent": 2.95, "mean_bonds_A": {"Zr–O": 2.08}, "mean_B_O_B_angles_degrees": {"in the plane": 150.7, "across the plane": 175.8}, "electronic_permittivity_r2scan": 4.27, "share_of_exact_exchange": 0.234, "orbitals_of_the_edges_r2scan": {"valence": {"O 2p": 0.988, "Zr 4p": 0.011}, "conduction": {"O 2p": 0.037, "Zr 4d": 0.96}}, "gap_eV": {"r²SCAN": 4.294, "HSE06": 5.346, "dielectric-dependent hybrid": 5.942, "that hybrid with spin–orbit coupling": 5.896}, "structure_before_relaxing_A": {"symbols": ["O", "O", "O", "O", "O", "O", "O", "O", "O", "O", "O", "O", "Zr", "Zr", "Zr", "Zr", "Sr", "Sr", "Sr", "Sr"], "cell": [[5.641, 0.0, 0.0], [0.0, 5.641, 0.0], [0.0, 0.0, 8.368614]], "positions": [[1.269225, 1.551275, -0.2092], [4.089725, 1.269225, 0.2092], [1.551275, 4.371775, -0.2092], [4.371775, 4.089725, 0.2092], [0.28207, 0.0, 2.092153], [2.53843, 2.8205, 2.092153], [1.551275, 1.269225, 4.393507], [4.371775, 1.551275, 3.975107], [1.269225, 4.089725, 4.393507], [4.089725, 4.371775, 3.975107], [-0.28207, 0.0, 6.27646], [3.10257, 2.8205, 6.27646], [0.0, 0.0, 0.0], [2.8205, 2.8205, 0.0], [0.0, 0.0, 4.184307], [2.8205, 2.8205, 4.184307], [2.8205, 0.0, 2.092153], [0.0, 2.8205, 2.092153], [2.8205, 0.0, 6.27646], [0.0, 2.8205, 6.27646]]}, "structure_after_relaxing_A": {"symbols": ["O", "O", "O", "O", "O", "O", "O", "O", "O", "O", "O", "O", "Zr", "Zr", "Zr", "Zr", "Sr", "Sr", "Sr", "Sr"], "cell": [[5.641, 0.0, 0.0], [0.0, 5.641, 0.0], [0.0, -0.012708, 8.462834]], "positions": [[1.043336, 1.76449, 8.414913], [3.863836, 1.043302, 0.047921], [1.777164, 4.58499, 8.414913], [4.597664, 3.863802, 0.047921], [0.076988, -0.003177, 2.115708], [2.743512, 2.817323, 2.115708], [1.777164, 1.036948, 4.279338], [4.597664, 1.770844, 4.183496], [1.043336, 3.857448, 4.279338], [3.863836, 4.591344, 4.183496], [5.564012, -0.009531, 6.347125], [2.897488, 2.810969, 6.347125], [-0.0, -0.0, -0.0], [2.8205, 2.8205, 0.0], [0.0, -0.006354, 4.231417], [2.8205, 2.814146, 4.231417], [2.802401, -0.003177, 2.115708], [0.018099, 2.817323, 2.115708], [2.838599, -0.009531, 6.347125], [-0.018099, 2.810969, 6.347125]]}}, {"material": "CaHfO₃", "is_an_ordered_model_of_an_alloy": false, "strains_along_the_cell_vectors_in_the_plane_percent": [0.0, 0.0], "principal_strains_in_the_plane_percent": [0.0, 0.0], "strain_along_the_growth_percent": -0.04, "mean_bonds_A": {"Hf–O": 2.082}, "mean_B_O_B_angles_degrees": {"in the plane": 147.2, "across the plane": 145.7}, "electronic_permittivity_r2scan": 4.09, "share_of_exact_exchange": 0.245, "orbitals_of_the_edges_r2scan": {"valence": {"O 2p": 0.982, "Hf 5p": 0.007, "Hf 4f": 0.009}, "conduction": {"O 2p": 0.034, "Hf 5d": 0.966}}, "gap_eV": {"r²SCAN": 4.946, "HSE06": 6.06, "dielectric-dependent hybrid": 6.765, "that hybrid with spin–orbit coupling": 6.698}, "structure_before_relaxing_A": {"symbols": ["O", "O", "O", "O", "O", "O", "O", "O", "O", "O", "O", "O", "Hf", "Hf", "Hf", "Hf", "Ca", "Ca", "Ca", "Ca"], "cell": [[5.641, 0.0, 0.0], [0.0, 5.641, 0.0], [0.0, 0.0, 7.977]], "positions": [[1.269225, 1.551275, -0.199439], [4.089725, 1.269225, 0.199439], [1.551275, 4.371775, -0.199439], [4.371775, 4.089725, 0.199439], [0.28203, 0.0, 1.99425], [2.53847, 2.8205, 1.99425], [1.269225, 1.551275, 4.187939], [4.089725, 1.269225, 3.789061], [1.551275, 4.371775, 4.187939], [4.371775, 4.089725, 3.789061], [-0.28203, 0.0, 5.98275], [3.10253, 2.8205, 5.98275], [0.0, 0.0, 0.0], [2.8205, 2.8205, 0.0], [0.0, 0.0, 3.9885], [2.8205, 2.8205, 3.9885], [2.8205, 0.0, 1.99425], [0.0, 2.8205, 1.99425], [2.8205, 0.0, 5.98275], [0.0, 2.8205, 5.98275]]}, "structure_after_relaxing_A": {"symbols": ["O", "O", "O", "O", "O", "O", "O", "O", "O", "O", "O", "O", "Hf", "Hf", "Hf", "Hf", "Ca", "Ca", "Ca", "Ca"], "cell": [[5.641, 0.0, 0.0], [0.0, 5.641, 0.0], [0.0, 0.0, 7.97383]], "positions": [[1.128593, 1.690148, 7.54097], [3.949093, 1.130352, 0.43286], [1.691907, 4.510648, 7.54097], [4.512407, 3.950852, 0.43286], [0.578822, 0.209228, 1.993457], [2.241678, 3.029728, 1.993457], [1.128593, 1.690148, 4.419775], [3.949093, 1.130352, 3.554055], [1.691907, 4.510648, 4.419775], [4.512407, 3.950852, 3.554055], [5.062178, -0.209228, 5.980372], [3.399322, 2.611272, 5.980372], [0.0, 0.0, -0.0], [2.8205, 2.8205, -0.0], [0.0, 0.0, 3.986915], [2.8205, 2.8205, 3.986915], [2.877977, -0.253502, 1.993457], [-0.057477, 2.566998, 1.993457], [2.763023, 0.253502, 5.980372], [0.057477, 3.074002, 5.980372]]}}], "superlattice": {"thicknesses_A": {"CaHfO₃": 21.9, "SrZrO₃": 27.5}, "atoms_held": [1, 3, 6, 8, 11, 14, 17, 20, 23, 26, 29, 31, 34, 36, 39, 42, 45, 48, 51, 53, 56, 59, 63, 66, 70, 73, 76, 79, 82, 85, 89, 92, 95, 98, 102, 105, 108, 111, 115, 118], "structure_before_relaxing_A": {"symbols": ["O", "O", "O", "O", "O", "O", "O", "O", "O", "O", "O", "O", "O", "O", "O", "O", "O", "O", "O", "O", "O", "O", "O", "O", "O", "O", "O", "O", "O", "O", "O", "O", "O", "Hf", "Hf", "Hf", "Hf", "Hf", "Hf", "Hf", "Hf", "Hf", "Hf", "Hf", "Ca", "Ca", "Ca", "Ca", "Ca", "Ca", "Ca", "Ca", "Ca", "Ca", "Ca", "O", "O", "O", "O", "O", "O", "O", "O", "O", "O", "O", "O", "O", "O", "O", "O", "O", "O", "O", "O", "O", "O", "O", "O", "O", "O", "O", "O", "O", "O", "O", "O", "O", "O", "O", "O", "O", "O", "O", "Zr", "Zr", "Zr", "Zr", "Zr", "Zr", "Zr", "Zr", "Zr", "Zr", "Zr", "Zr", "Zr", "Sr", "Sr", "Sr", "Sr", "Sr", "Sr", "Sr", "Sr", "Sr", "Sr", "Sr", "Sr", "Sr"], "cell": [[5.641, 0.0, 0.0], [0.0, 5.641, 0.0], [0.0, -0.041301, 49.432243]], "positions": [[1.128593, 1.648847, 48.999383], [1.128593, 1.690148, 7.54097], [1.128593, 1.690148, 15.5148], [3.949093, 1.130352, 8.40669], [3.949093, 1.130352, 16.38052], [1.691907, 4.469347, 48.999383], [1.691907, 4.510648, 7.54097], [1.691907, 4.510648, 15.5148], [4.512407, 3.950852, 8.40669], [4.512407, 3.950852, 16.38052], [0.578822, 0.209228, 1.993457], [0.578822, 0.209228, 9.967287], [0.578822, 0.209228, 17.941117], [2.241678, 3.029728, 1.993457], [2.241678, 3.029728, 9.967287], [2.241678, 3.029728, 17.941117], [1.128593, 1.690148, 4.419775], [1.128593, 1.690148, 12.393605], [1.128593, 1.690148, 20.367435], [3.949093, 1.130352, 3.554055], [3.949093, 1.130352, 11.527885], [3.949093, 1.130352, 19.501715], [1.691907, 4.510648, 4.419775], [1.691907, 4.510648, 12.393605], [1.691907, 4.510648, 20.367435], [4.512407, 3.950852, 3.554055], [4.512407, 3.950852, 11.527885], [4.512407, 3.950852, 19.501715], [5.062178, 5.431772, 5.980372], [5.062178, 5.431772, 13.954202], [3.399322, 2.611272, 5.980372], [3.399322, 2.611272, 13.954202], [3.399322, 2.611272, 21.928032], [0.0, 0.0, 0.0], [0.0, 0.0, 7.97383], [0.0, 0.0, 15.94766], [2.8205, 2.8205, 7.97383], [2.8205, 2.8205, 15.94766], [0.0, 0.0, 3.986915], [0.0, 0.0, 11.960745], [0.0, 0.0, 19.934575], [2.8205, 2.8205, 3.986915], [2.8205, 2.8205, 11.960745], [2.8205, 2.8205, 19.934575], [2.877977, 5.387498, 1.993457], [2.877977, 5.387498, 9.967287], [2.877977, 5.387498, 17.941117], [5.583523, 2.566998, 1.993457], [5.583523, 2.566998, 9.967287], [5.583523, 2.566998, 17.941117], [2.763023, 0.253502, 5.980372], [2.763023, 0.253502, 13.954202], [0.057477, 3.074002, 5.980372], [0.057477, 3.074002, 13.954202], [0.057477, 3.074002, 21.928032], [1.043336, 1.774021, 23.99582], [1.043336, 1.761313, 32.458654], [1.043336, 1.748605, 40.921488], [3.863836, 1.040125, 24.091662], [3.863836, 1.027417, 32.554496], [3.863836, 1.014709, 41.01733], [3.863836, 1.043302, 0.047921], [1.777164, 4.594521, 23.99582], [1.777164, 4.581813, 32.458654], [1.777164, 4.569105, 40.921488], [4.597664, 3.860625, 24.091662], [4.597664, 3.847917, 32.554496], [4.597664, 3.835209, 41.01733], [4.597664, 3.863802, 0.047921], [0.076988, -0.006354, 26.159449], [0.076988, -0.019062, 34.622283], [0.076988, -0.03177, 43.085117], [2.743512, 2.814146, 26.159449], [2.743512, 2.801438, 34.622283], [2.743512, 2.78873, 43.085117], [1.777164, 1.033771, 28.323079], [1.777164, 1.021063, 36.785913], [1.777164, 1.008355, 45.248747], [4.597664, 1.767667, 28.227237], [4.597664, 1.754959, 36.690071], [4.597664, 1.742251, 45.152905], [1.043336, 3.854271, 28.323079], [1.043336, 3.841563, 36.785913], [1.043336, 3.828855, 45.248747], [3.863836, 4.588167, 28.227237], [3.863836, 4.575459, 36.690071], [3.863836, 4.562751, 45.152905], [5.564012, -0.0, 21.928032], [5.564012, -0.012708, 30.390866], [5.564012, -0.025416, 38.8537], [5.564012, -0.038124, 47.316534], [2.897488, 2.807792, 30.390866], [2.897488, 2.795084, 38.8537], [2.897488, 2.782376, 47.316534], [-0.0, -0.003177, 24.043741], [-0.0, -0.015885, 32.506575], [-0.0, -0.028593, 40.969409], [2.8205, 2.817323, 24.043741], [2.8205, 2.804615, 32.506575], [2.8205, 2.791907, 40.969409], [2.8205, 2.8205, 0.0], [-0.0, -0.009531, 28.275158], [-0.0, -0.022239, 36.737992], [-0.0, -0.034947, 45.200826], [2.8205, 2.810969, 28.275158], [2.8205, 2.798261, 36.737992], [2.8205, 2.785553, 45.200826], [2.802401, -0.006354, 26.159449], [2.802401, -0.019062, 34.622283], [2.802401, -0.03177, 43.085117], [0.018099, 2.814146, 26.159449], [0.018099, 2.801438, 34.622283], [0.018099, 2.78873, 43.085117], [2.838599, -0.0, 21.928032], [2.838599, -0.012708, 30.390866], [2.838599, -0.025416, 38.8537], [2.838599, -0.038124, 47.316534], [5.622901, 2.807792, 30.390866], [5.622901, 2.795084, 38.8537], [5.622901, 2.782376, 47.316534]]}, "structure_after_relaxing_A": {"symbols": ["O", "O", "O", "O", "O", "O", "O", "O", "O", "O", "O", "O", "O", "O", "O", "O", "O", "O", "O", "O", "O", "O", "O", "O", "O", "O", "O", "O", "O", "O", "O", "O", "O", "Hf", "Hf", "Hf", "Hf", "Hf", "Hf", "Hf", "Hf", "Hf", "Hf", "Hf", "Ca", "Ca", "Ca", "Ca", "Ca", "Ca", "Ca", "Ca", "Ca", "Ca", "Ca", "O", "O", "O", "O", "O", "O", "O", "O", "O", "O", "O", "O", "O", "O", "O", "O", "O", "O", "O", "O", "O", "O", "O", "O", "O", "O", "O", "O", "O", "O", "O", "O", "O", "O", "O", "O", "O", "O", "O", "Zr", "Zr", "Zr", "Zr", "Zr", "Zr", "Zr", "Zr", "Zr", "Zr", "Zr", "Zr", "Zr", "Sr", "Sr", "Sr", "Sr", "Sr", "Sr", "Sr", "Sr", "Sr", "Sr", "Sr", "Sr", "Sr"], "cell": [[5.641, 0.0, 0.0], [0.0, 5.641, 0.0], [0.0, -0.041301, 49.432243]], "positions": [[1.060156, 1.696572, 49.142869], [1.128593, 1.690148, 7.54097], [1.130469, 1.687936, 15.503244], [3.949093, 1.130352, 8.40669], [3.944342, 1.129402, 16.388368], [1.753168, 4.526209, 49.142433], [1.691907, 4.510648, 7.54097], [1.688374, 4.511044, 15.524441], [4.512407, 3.950852, 8.40669], [4.510902, 3.953825, 16.390273], [0.542041, 0.193335, 1.991706], [0.578822, 0.209228, 9.967287], [0.567527, 0.235653, 17.942975], [2.272097, 3.018647, 2.001646], [2.241678, 3.029728, 9.967287], [2.244902, 3.005438, 17.937731], [1.134711, 1.675705, 4.415496], [1.128593, 1.690148, 12.393605], [1.081917, 1.733333, 20.380259], [3.935189, 1.110529, 3.539982], [3.949093, 1.130352, 11.527885], [3.931971, 1.131098, 19.56578], [1.685622, 4.497333, 4.417765], [1.691907, 4.510648, 12.393605], [1.691845, 4.525901, 20.249057], [4.525848, 3.930458, 3.540491], [4.512407, 3.950852, 11.527885], [4.486287, 3.972805, 19.531764], [5.055668, 5.426913, 5.979404], [5.062178, 5.431772, 13.954202], [3.406662, 2.606037, 5.981009], [3.399322, 2.611272, 13.954202], [3.303683, 2.766756, 21.972259], [0.035816, -0.029835, -0.006915], [0.0, -0.0, 7.97383], [-0.004191, 0.007269, 15.947929], [2.8205, 2.8205, 7.97383], [2.820051, 2.819654, 15.947029], [-0.011293, -0.005828, 3.987791], [0.0, 0.0, 11.960745], [0.0091, 0.003335, 19.929972], [2.832245, 2.815115, 3.991839], [2.8205, 2.8205, 11.960745], [2.788552, 2.819991, 19.934715], [2.853662, 5.383798, 1.950956], [2.877977, 5.387498, 9.967287], [2.868727, 5.383908, 17.963264], [5.607702, 2.563156, 1.950382], [5.583523, 2.566998, 9.967287], [5.575742, 2.585932, 17.965618], [2.754445, 0.250158, 5.973548], [2.763023, 0.253502, 13.954202], [0.06654, 3.07134, 5.972868], [0.057477, 3.074002, 13.954202], [-0.010835, 3.047085, 22.017872], [1.092685, 1.752227, 23.689362], [1.043336, 1.761313, 32.458654], [1.042168, 1.754121, 40.909605], [3.881166, 1.066489, 24.267253], [3.863836, 1.027417, 32.554496], [3.868636, 1.024026, 41.028404], [3.934101, 1.090006, 0.304579], [1.737607, 4.560883, 23.903104], [1.777164, 4.581813, 32.458654], [1.778224, 4.574646, 40.90998], [4.59483, 3.891277, 24.281343], [4.597664, 3.847917, 32.554496], [4.592884, 3.844807, 41.02897], [4.542497, 3.920496, 0.303245], [0.228128, 0.083366, 26.159148], [0.076988, -0.019062, 34.622283], [0.127276, -0.040587, 43.088122], [2.605272, 2.788322, 26.157402], [2.743512, 2.801438, 34.622283], [2.693348, 2.778794, 43.085507], [1.793294, 1.022756, 28.402503], [1.777164, 1.021063, 36.785913], [1.743798, 1.055631, 45.309872], [4.587698, 1.747363, 28.20305], [4.597664, 1.754959, 36.690071], [4.602105, 1.758768, 45.080022], [1.050536, 3.852314, 28.356099], [1.043336, 3.841563, 36.785913], [1.076258, 3.876294, 45.308174], [3.903748, 4.552905, 28.152965], [3.863836, 4.575459, 36.690071], [3.86031, 4.579781, 45.078759], [5.273675, -0.211979, 21.980527], [5.530913, -0.015951, 30.389455], [5.564012, -0.025416, 38.8537], [5.386753, -0.071409, 47.323712], [2.928205, 2.840097, 30.389562], [2.897488, 2.795084, 38.8537], [3.075583, 2.752359, 47.310997], [-0.018236, 0.033894, 24.041007], [0.0, -0.015885, 32.506575], [0.002167, -0.021869, 40.971819], [2.855549, 2.846124, 24.038751], [2.8205, 2.804615, 32.506575], [2.818423, 2.798521, 40.970578], [2.785042, 2.789249, -0.007043], [0.019287, -0.010124, 28.272005], [0.0, -0.022239, 36.737992], [-0.015382, -0.016945, 45.206656], [2.815337, 2.798459, 28.27104], [2.8205, 2.798261, 36.737992], [2.835462, 2.803362, 45.202312], [2.794063, -0.026798, 26.179484], [2.802401, -0.019062, 34.622283], [2.783719, -0.002658, 43.079541], [0.034107, 2.795845, 26.185379], [0.018099, 2.801438, 34.622283], [0.036642, 2.81801, 43.079882], [2.782804, 0.19043, 22.008843], [2.862611, -0.040628, 30.39761], [2.838599, -0.025416, 38.8537], [2.848244, -0.000996, 47.283576], [5.617666, 2.798278, 30.391793], [5.622901, 2.795084, 38.8537], [5.614706, 2.822112, 47.284101]]}}, "run_times": ["r²SCAN relaxation of a strained layer in the DFT code, 4 runs (20 atoms): 33 to 115 s each on 16 vCPUs (AMD EPYC, Intel Xeon).", "r²SCAN bands and permittivity of a strained layer in the DFT code, 2 runs (20 atoms): 68 to 99 s each on 16 vCPUs (AMD EPYC, Intel Xeon).", "r²SCAN, HSE06, dielectric-dependent hybrid and spin–orbit levels of a strained layer in the DFT code, 2 runs (20 atoms): 101 to 170 s each on 16 vCPUs (AMD EPYC).", "r²SCAN relaxation of the superlattice (120 atoms): 310 s on 16 vCPUs (Intel Xeon)."]}